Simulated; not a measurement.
{"formula": "Ag2Te2Se", "space_group": "P-1", "property": "electric field gradients and quadrupole couplings", "method": {"name": "r²SCAN+rVV10", "program": "dft", "known_error": "In our tests on 74 crystals, 83 quadrupole couplings of various elements lay typically 10% from the measured ones, and within 25% four times in five, though small ones can be far off."}, "notes": ["The gradients are for atoms at rest. Vzz is the tensor's principal value of largest size. A site's number counts its element's sites in the structure's order.", "Spin–orbit coupling is left out, which can move the gradients at and beside Te. In our tests it moved some heavy elements' by next to nothing, and Bi's in Bi₂Se₃ by over half.", "The remaining notes are on the crystal's structure and ground state.", "r²SCAN+rVV10 puts Cu's and Ag's filled d levels too high, so such a compound's gap is typically 0.6 to 1.1 eV too narrow, and can close."], "caution": "Some of these results are doubtful; see the notes after them.", "structure": {"cell": {"a": 4.449, "b": 7.692, "c": 7.927, "alpha": 81.44, "beta": 76.19, "gamma": 81.99}, "sites": [["Ag", "2i", 0.0383, 0.1689, 0.0535], ["Ag", "2i", 0.4244, 0.1262, 0.3311], ["Te", "2i", 0.0856, 0.8695, 0.2992], ["Te", "2i", 0.2388, 0.6059, 0.6754], ["Se", "2i", 0.5007, 0.6393, 0.1223]], "relaxed_in": "r²SCAN+rVV10", "starting_structure": "a calculated one from the Alexandria database"}, "values": {"sites": {"Ag1": {"Vzz_1e21_V_per_m2": 4.95, "asymmetry": 0.8, "Vzz_axis": "at 72° to its shortest bond (to Se)"}, "Ag2": {"Vzz_1e21_V_per_m2": -14.2, "asymmetry": 0.19, "Vzz_axis": "towards a neighbouring Te"}, "Te1": {"Vzz_1e21_V_per_m2": 55.5, "asymmetry": 0.36}, "Te2": {"Vzz_1e21_V_per_m2": 68.1, "asymmetry": 0.37}, "Se": {"Vzz_1e21_V_per_m2": -40.2, "asymmetry": 0.6}}}, "ground_state": {"method": "r²SCAN+rVV10", "program": "dft", "energy_above_hull_meV_per_atom": 91, "magnetic_order": "none"}, "notes_on_the_results": {"notes": ["By Löwdin's projections, Ag1's d orbitals hold 9.87 electrons, and dxy + dx²−y² − (dxz + dyz)/2 − dz² is −0.01, with z along the axis of Vzz; Ag2's d orbitals hold 9.85 electrons, and dxy + dx²−y² − (dxz + dyz)/2 − dz² is +0.07, with z along the axis of Vzz. These counts move charge from anions to cations, so they compare only between sites with like neighbours, and to about 0.03 electron. A positive imbalance makes Vzz more positive, but uneven p orbitals, which aren't counted, often outweigh it.", "At Te1, Te2 and Se, a coarser mesh of k-points may change the gradient by up to a quarter, or by 0.04 × 10²¹ V/m² where it is small.", "Where the asymmetry is near 1, Vzz's sign and axis say little."]}, "run_times": {"this_property": ["r²SCAN+rVV10 single point with electric field gradients, 2 runs (10 atoms): 47 s (784 k-points) and 77 s (1,620 k-points) on 16 vCPUs (AMD EPYC).", "r²SCAN+rVV10 single point (10 atoms, 378 k-points): 33 s on 16 vCPUs (AMD EPYC).", "Together these used 42 vCPU-minutes."]}}